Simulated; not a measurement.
{"fragment": "Co(tmeda)(C2H4)", "formula": "CoC8H20N2", "abbreviations": {"tmeda": "tetramethylethylenediamine, C6H16N2"}, "face": "Co(0001)", "about": "Part of a network of reactions for the thermal atomic layer deposition of Co on itself. The slab was cut from the crystal at rev-vdW-DF2's lattice (a = 2.478, c = 4.003 Å), and is 6.0 Å thick, with its lowest 50% of atoms held. It's a magnet in rev-vdW-DF2, with up to 1.7 μB on an atom, and the learned potentials that proposed its structures take no spin. In rev-vdW-DF2's tests of this slab with Cl, CO and an adatom, a finer k-mesh than the energies' moved an energy of adsorption by up to 0.02 eV (1.2%), a wider cell (where the site was the same) by 0.01 eV (0.7%), and more held layers by 0.02 eV (0.9%), where the percentages are of those energies' mean size. r²SCAN+rVV10 makes the clean slab a stronger magnet than rev-vdW-DF2 does (1.80 μB an atom against 1.67), and can stand apart on it: counted from CH₄ and H₂, it puts a C atom 0.67 eV higher, against at most 0.13 on the pure metals without spin.", "method": "Plane-wave PAW DFT. rev-vdW-DF2 made the structures and vibrations, from starts that learned potentials proposed, and r²SCAN+rVV10, optB88-vdW and RPBE are single points on those structures. optB88-vdW is close kin to rev-vdW-DF2, so their agreement shows little, and RPBE has no dispersion, so it binds large fragments too weakly. A star marks what is adsorbed. Each fragment is alone in its cell on a clean face, where a film that grows is crowded and rough. Energies are electronic, with no zero-point energy unless they say so. The slab is Co100, with its lowest 50 atoms held, in a cell of 1.33 nm² by 25 Å, with a dipole correction. Its k-mesh is 2×2 shifted for structures and 2×2 shifted for energies, which are extrapolated from a Gaussian smearing of 0.2 eV. Each energy had a search for lower electronic states. rev-vdW-DF2's also tested for a magnet, and the other methods have spin only where it found one. Free molecules and solids were relaxed in rev-vdW-DF2 too, in cells and meshes of their own, and each method has one cutoff for them and the slab. Atoms count as bonded within 1.22 times the sum of their covalent radii plus 0.1 Å, and hollows of different stacking aren't told apart. Wavenumbers are with the slab held still, so by the reduced mass the stretch of a bond to one of its atoms is too low, by up to about half where that atom is much the lighter.", "search": "The learned potential PET-MAD relaxed 112 starts, which were made by docking it at random sites. It then tried 96 changes to the lowest. Another learned potential relaxed 144 more starts. DFT relaxed 4 of the proposed structures.", "known_errors": ["Against 9 binding energies of H, O and small molecules on Ru, Rh and Ir, derived from measurements, the mean absolute error was 0.33 eV (29% of the mean size) in rev-vdW-DF2, 0.49 (43%) in r²SCAN+rVV10, 0.33 (29%) in optB88-vdW and 0.29 (25%) in RPBE. In rev-vdW-DF2, all of them were too strong. RPBE's error is mostly that of NH₃ and two alkanes, which it binds too weakly or not at all. In rev-vdW-DF2, 7 differences between them of over 0.2 eV (0.61 on average) were 25% off, and 100% had the right sign. So rev-vdW-DF2 missed our pass mark (0.2 eV and 25%, with differences under 50% off and 85% right in sign). Trends between faces are barely tested. No measured case had a halogen, a precursor or a large ligand, or was on Mo or a compound.", "In all 26 whole reactions that were checked against tabulated enthalpies (of metal halides, carbonyls and RuO₄), all four methods put the way from the gaseous precursor to the film too far uphill, by a mean 1.6 to 1.9 eV a molecule (47% to 57% of the mean size). Their spread doesn't show this error, and how it's shared among the steps is unknown.", "A random 75 early fragments were searched again, about three times as hard and from another seed. In rev-vdW-DF2 that found a state over 0.1 eV lower (3% of a mean formation energy) in 6 of them, by at most 0.8 eV. The larger ones among them had had about 50 to 65 starts on PET-MAD, where later ones have 112."], "first_starts_that_became_something_else_on_PET-MAD": {"Co(CH2CH)(tmeda)* + H*": 41, "Co(tmeda)(CH2C)* + 2 H*": 12, "Co(tmeda)(C2H2)* + 2 H*": 9, "Co(tmeda)* + C2H4*": 4, "others": 6}, "formation_energy_eV": {"reaction": "Co(solid) + 8 CH4(g) + 2 NH3(g) → Co(tmeda)(C2H4)* + 9 H2(g)", "rev-vdW-DF2": 6.26, "r²SCAN+rVV10": 6.72, "optB88-vdW": 6.11, "RPBE": 10.14, "range": "4.03 eV, 55% of their mean size (0.61 eV without RPBE)", "signs": "agree"}, "in_rev-vdW-DF2": {"bonded": "Co to 3 Co; C to 3 Co; C to 1 Co", "bonds_to_the_slab_Å": {"Co1–Co(s)": [2.27, 2.31, 2.46], "C2–Co(s)": [2.1, 2.1, 2.16], "C5–Co(s)": [2.07]}, "own_bonds_Å": {"Co1–C5": 2.19, "C2–C5": 1.48, "Co1–N12": 2.27, "C8–N12": 1.48, "N12–C13": 1.48, "N12–C17": 1.48, "C17–C20": 1.51, "C20–N23": 1.48, "N23–C24": 1.48, "N23–C28": 1.48}, "bader_charge_e": -0.0, "bader_charges_e": {"Co1": 0.46, "C2": -0.33, "C5": -0.24, "C8": 0.29, "N12": -0.95, "C13": 0.28, "C17": 0.31, "C20": 0.31, "N23": -0.95, "C24": 0.28, "C28": 0.3}, "work_function_eV": {"clean": 5.22, "with_it": 3.29}, "d_band_centre_of_the_bonded_atoms_when_clean_eV": -1.39, "moment_of_the_cell_μB": {"clean": 165.6, "with_it": 166.18}, "largest_move_of_a_slab_atom_Å": 0.27, "wavenumbers_cm-1": "48 63 65 69 96 104 115 126 151 182 196 202 226 238 253 261 266 305 312 331 340 354 385 398 435 444 451 472 578 622 696 762 783 850 919 936 960 988 996 1005 1027 1045 1053 1075 1079 1101 1105 1137 1160 1172 1192 1217 1225 1259 1267 1275 1335 1365 1375 1381 1383 1407 1412 1418 1422 1423 1429 1435 1440 1450 1453 1456 1460 2518 2682 2861 2864 2867 2883 2884 2898 2936 2951 2957 2959 2961 2978 3000 3004 3009 3028 3029 3058", "poses_and_their_eV_above_it_on_the_structures_mesh": [["Co to 3 Co; C to 3 Co; C to 1 Co", 0.0], ["Co to 3 Co; C to 1 Co; C to 3 Co", 0.06]], "structure_Å": "Co1 0.00 0.00 1.89; C2 -2.92 -1.81 1.65; H3 -3.86 -1.28 1.96; H4 -3.08 -2.92 1.85; C5 -1.70 -1.31 2.31; H6 -1.92 -0.51 3.04; H7 -1.10 -2.12 2.72; C8 -1.75 2.07 3.54; H9 -1.86 2.81 4.35; H10 -2.03 2.54 2.58; H11 -2.44 1.24 3.73; N12 -0.36 1.59 3.47; C13 0.52 2.76 3.28; H14 0.14 3.35 2.43; H15 0.51 3.40 4.19; H16 1.55 2.47 3.04; C17 -0.02 0.89 4.73; H18 -0.78 0.11 4.89; H19 -0.08 1.59 5.59; C20 1.36 0.28 4.66; H21 1.62 -0.20 5.62; H22 2.11 1.07 4.50; N23 1.48 -0.69 3.55; C24 2.90 -0.77 3.14; H25 3.02 -1.55 2.37; H26 3.23 0.19 2.72; H27 3.54 -1.03 4.01; C28 1.08 -2.04 4.01; H29 1.79 -2.41 4.77; H30 0.08 -2.01 4.45; H31 1.07 -2.73 3.15; Co(s) -1.57 -0.98 0.27; Co(s) 0.94 -1.01 0.03; Co(s) -0.36 1.23 0.01; Co(s) -2.85 -3.14 0.02; Co(s) -4.08 -0.97 0.03"}, "doubts": ["Some of these results are doubtful; see the notes after them."], "notes_on_the_results": {"doubts": ["It changes the cell's moment by +0.6 μB in rev-vdW-DF2, but by +2.7 in r²SCAN+rVV10, so their magnetic states may differ."]}, "run_times": ["a search for a fragment's poses with the learned potential PET-MAD (131 atoms): 1,449 s on 16 vCPUs (AMD EPYC).", "relaxations with a learned potential, and not DFT (131 atoms): 41 s on one shared H100.", "rev-vdW-DF2 relaxation of a slab, 5 runs (100 to 131 atoms): 225 to 1,528 s each on 16 vCPUs (AMD EPYC, Intel Xeon).", "rev-vdW-DF2 single point on a slab, with a search for lower electronic states, 3 runs (100 to 131 atoms): 552 to 685 s each on 16 vCPUs (Intel Xeon).", "r²SCAN+rVV10 single point on a slab, with a search for lower electronic states, 2 runs (100 to 131 atoms): 836 to 1,002 s each on 16 vCPUs (AMD EPYC, Intel Xeon).", "optB88-vdW single point on a slab, with a search for lower electronic states, 2 runs (100 to 131 atoms): 289 to 418 s each on 16 vCPUs (AMD EPYC).", "RPBE single point on a slab, with a search for lower electronic states, 2 runs (100 to 131 atoms): 297 to 454 s each on 16 vCPUs (AMD EPYC).", "rev-vdW-DF2 force constants of an adsorbate by finite differences in the DFT code, 6 runs (131 atoms): 1,781 to 5,341 s each on 16 vCPUs (AMD EPYC, Intel Xeon)."]}